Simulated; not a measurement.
{"material": "amorphous SiO₂/largely crystalline HfO₂ with an oxide layer of 75% Ge and 25% Gd", "family": "dipole layers between amorphous silica and largely crystalline hafnia", "design": {"dopant": "Gd", "codopant": "Ge", "share": 75}, "added_cations_1e14_per_cm2": {"Gd": 1.81, "Ge": 5.44}, "method": "Learned potentials made this structure. NEP89 quenched the two films, and PET-MAD relaxed them, and then, with every mass set to 25 u, melted the middle of the stack at 5000 K, held it at 3200 K for 4.5 ps, cooled it to 1400 K in 9 ps and then to 100 K, and relaxed it. r²SCAN in VASP at 420 eV (PAW, Γ point, dipole correction) then relaxed it for up to 12 steps, towards 0.12 eV/Å. Atoms tagged 0 stayed where the potentials put them, and those tagged 2 moved as one body. A threshold shift is the vacuum step of a blank, which is the same stack with a layer of HfO₂, less this stack's. The learned potential is poor for open 4f shells, so it melted Y in place of Gd, and only the DFT relaxation tells the two apart. There Gd is trivalent, with its 4f electrons held in the core, so their levels are left out of the gap. Our DFT code has no PAW file of Eu, Gd or Yb with 4f in the core, so VASP calculated these cells. The undoped ones are our DFT code's.", "check_against_measurements": "This method missed its check: for six elements, differences between mean shifts were 0.32 V off, where 0.25 was allowed and predicting no change gives 0.44. That supports a large change's direction, and not its size. The other quantities are unchecked. Measured with Gd alone, in other stacks: about −0.35 V from a cap of unknown dose, though +0.11 V without the gate's silicon overlayer (Caraveo-Frescas et al., Applied Physics Letters, 2012). No measured shift was compared for Ge.", "limits": "There is no silicon channel, gate metal or fixed charge, and the layer was put at the interface by hand. The potentials have no explicit long-range electrostatics. PET-MAD's energies favour large dipoles more than r²SCAN's do, so it probably exaggerates differences between layers. The slab's free faces can set its gap. The melt's height is fixed by an assumed volume for each oxide, which the added thickness mostly repeats.", "note": "This is one small glass. Its step scatters from glass to glass by 0.6 to 1.2 V, depending on the layer, so only the mean of many is a prediction. A state's shares are of its weight inside VASP's PAW spheres, and another division would give other shares.", "zero_of_the_shifts": "The blank only adds HfO₂ to HfO₂, which should shift nothing, yet its vacuum step lies 0.26 ± 0.05 V from that of the stack with no layer, for an unknown cause. So the zero of these shifts is unsure by about that much, and those from the blank were mostly more negative than the measured ones. This layer's mean shift is negative from the blank and positive from the stack with no layer, so the calculation doesn't show which way it moves a threshold.", "threshold_shift_of_all_cells_V": {"mean": -0.176, "standard_error": 0.08, "cells": 125, "mean_from_the_stack_with_no_layer": 0.092}, "r2SCAN": {"vacuum_step_hafnia_less_silica_eV": -1.342, "slab_gap_eV": 3.972, "highest_filled_state_shares": {"Si": 0.0, "O": 0.96, "Hf": 0.01, "Ge": 0.0, "Gd": 0.02}, "lowest_empty_state_shares": {"Si": 0.02, "O": 0.49, "Hf": 0.09, "Ge": 0.36, "Gd": 0.04}, "threshold_shift_V": -0.285, "largest_force_left_eV_per_angstrom": 0.131, "dopants": {"Gd": {"effective_coordination_number": 5.42, "oxygen_bond_angstrom": 2.315, "share_of_its_oxygens_on_Si": 0.2, "share_of_its_oxygens_on_Hf": 0.5}, "Ge": {"effective_coordination_number": 4.01, "oxygen_bond_angstrom": 1.763, "share_of_its_oxygens_on_Si": 0.36, "share_of_its_oxygens_on_Hf": 0.45}}, "Si_O_Si_bridges": 43, "oxygens_on_one_Si": 10, "O_O_bonds": 0}, "structure_from_the_learned_potentials": {"cell_angstrom": [10.5, 10.5, 29.0], "elements": "Si Si O O Si O O Si O Si Si Si O O O O Si Si O O O O Si O O O O O Si O Si O O O O O Si O Si O Si O O O O O O O O O Si O Si Si Si Si O Si O O O O O Si Si O O O O O O Si O O O O O O Hf O O O O O Hf O O Hf O Hf O O Hf O O O Hf Hf O Hf Hf O O Hf O O O O Hf Hf O Hf Hf Hf O O O O Hf O O O O O O O Hf O Hf Hf O O Hf O O O O Hf Hf Hf O Hf O O Ge O O Ge Ge O Ge O O Ge Gd O O O O O Gd O O O O Ge O", "tags": "10011110111001011101001010100101101010011100011111101000111000010011101011221221211222222111112112122221121222212121111222111111212221212121112211111111111111111111111", "positions_angstrom": [[7.581, 3.112, 12.296], [10.06, 7.42, 6.193], [2.42, 7.739, 7.332], [3.55, 8.139, 9.688], [9.601, 9.875, 10.638], [0.866, 3.464, 9.44], [6.088, 5.163, 10.2], [6.4, 3.985, 6.74], [5.918, 0.131, 10.833], [3.5, 2.931, 12.699], [5.458, 0.738, 12.289], [7.18, 6.887, 5.887], [9.618, 8.591, 7.245], [4.044, 1.508, 12.192], [2.889, 2.609, 8.256], [0.562, 9.827, 9.927], [1.354, 2.577, 10.716], [7.477, 4.617, 9.592], [6.654, 5.325, 5.797], [10.42, 2.062, 11.192], [2.307, 5.9, 5.536], [6.117, 7.909, 5.156], [4.741, 4.999, 11.052], [0.992, 3.598, 6.73], [3.86, 4.215, 9.954], [8.722, 7.001, 5.327], [10.124, 6.057, 11.716], [6.251, 1.048, 8.303], [8.091, 9.01, 7.61], [4.607, 4.066, 12.38], [3.432, 8.661, 8.182], [2.118, 3.305, 11.927], [2.541, 9.875, 14.402], [0.709, 1.144, 8.177], [7.81, 3.394, 10.679], [4.889, 4.062, 7.309], [8.876, 6.873, 11.06], [2.571, 5.163, 8.01], [4.986, 8.916, 5.781], [1.849, 7.275, 11.554], [1.636, 0.254, 9.157], [9.232, 8.319, 10.447], [0.806, 8.001, 5.289], [0.138, 6.085, 6.954], [6.625, 2.439, 6.158], [5.296, 10.218, 13.574], [8.502, 0.494, 10.086], [0.094, 7.888, 13.505], [2.21, 1.246, 10.307], [8.428, 5.904, 9.848], [3.362, 7.723, 11.231], [2.778, 10.134, 8.174], [0.806, 6.692, 12.617], [1.266, 2.675, 8.065], [3.678, 4.028, 8.376], [6.469, 0.862, 6.679], [4.308, 6.46, 11.514], [3.883, 9.255, 13.791], [6.564, 1.884, 12.564], [7.447, 4.266, 7.939], [7.717, 10.283, 6.622], [4.834, 8.659, 7.388], [3.55, 8.438, 5.095], [6.942, 0.212, 9.578], [1.484, 5.181, 6.784], [7.299, 7.582, 7.372], [3.133, 2.818, 14.29], [7.284, 9.259, 8.985], [9.641, 10.226, 12.257], [5.354, 0.035, 5.754], [3.711, 8.954, 12.177], [2.321, 7.546, 5.717], [10.26, 8.033, 19.62], [10.343, 0.538, 19.673], [3.702, 4.357, 23.854], [6.148, 7.852, 23.902], [7.891, 0.855, 20.283], [6.468, 6.1, 22.09], [7.584, 0.852, 22.37], [0.8, 6.886, 16.24], [3.747, 6.096, 21.894], [8.076, 2.739, 18.169], [2.55, 7.852, 20.167], [9.001, 9.599, 21.893], [7.585, 4.351, 22.376], [8.955, 7.852, 23.851], [3.701, 0.852, 23.845], [2.336, 7.849, 22.372], [6.143, 0.847, 23.895], [1.452, 0.796, 18.368], [5.011, 0.814, 19.534], [5.35, 2.914, 18.171], [8.965, 9.586, 19.77], [7.938, 7.292, 12.356], [8.949, 0.854, 23.846], [5.416, 5.918, 18.067], [1.218, 7.461, 18.204], [10.249, 6.099, 23.479], [0.36, 5.734, 18.803], [2.336, 4.351, 22.376], [5.001, 9.597, 23.473], [6.466, 2.602, 22.088], [1.221, 9.6, 22.092], [6.703, 4.31, 18.597], [1.4, 1.223, 16.291], [6.147, 4.347, 23.905], [8.713, 6.171, 14.784], [8.995, 2.605, 21.894], [4.998, 6.098, 23.481], [2.333, 0.852, 22.374], [3.746, 2.608, 21.895], [9.271, 6.201, 19.795], [7.588, 7.849, 22.375], [4.044, 2.91, 19.835], [1.217, 6.099, 22.085], [7.847, 9.357, 18.113], [3.131, 6.882, 17.902], [7.812, 7.813, 20.272], [9.187, 2.314, 19.785], [8.953, 4.357, 23.851], [3.749, 9.597, 21.889], [1.216, 2.6, 22.084], [0.816, 9.423, 17.515], [5.36, 4.492, 20.131], [2.774, 4.448, 20.154], [0.122, 2.53, 18.293], [9.411, 2.672, 16.618], [7.951, 6.058, 18.269], [10.248, 9.599, 23.481], [3.942, 6.188, 19.667], [0.898, 7.847, 23.901], [0.892, 0.852, 23.903], [4.998, 2.6, 23.48], [3.048, 2.196, 18.146], [0.896, 4.348, 23.902], [8.171, 4.292, 20.193], [3.705, 7.85, 23.844], [3.862, 9.621, 19.812], [10.247, 2.6, 23.478], [4.528, 6.668, 16.129], [5.461, 0.789, 16.401], [6.674, 7.66, 18.423], [6.472, 9.598, 22.082], [8.995, 6.102, 21.893], [8.834, 7.633, 13.849], [2.451, 0.712, 20.258], [7.203, 4.489, 13.038], [7.408, 4.995, 14.718], [1.454, 5.494, 15.402], [5.909, 5.585, 15.28], [4.552, 1.189, 17.765], [8.845, 2.59, 13.2], [3.106, 5.273, 15.756], [9.962, 1.392, 12.688], [7.173, 10.068, 16.1], [3.323, 10.175, 17.961], [8.656, 9.034, 14.815], [0.667, 1.308, 13.925], [9.082, 0.877, 16.053], [5.134, 7.99, 19.706], [0.558, 9.747, 15.313], [7.972, 3.806, 15.837], [0.662, 3.774, 15.56], [1.39, 5.613, 13.647], [5.936, 8.211, 16.69], [1.643, 2.353, 15.015], [4.207, 7.912, 14.617]]}, "structure_after_r2SCAN": {"cell_angstrom": [10.5, 10.5, 29.0], "elements": "Si Si O O Si O O Si O Si Si Si O O O O Si Si O O O O Si O O O O O Si O Si O O O O O Si O Si O Si O O O O O O O O O Si O Si Si Si Si O Si O O O O O Si Si O O O O O O Si O O O O O O Hf O O O O O Hf O O Hf O Hf O O Hf O O O Hf Hf O Hf Hf O O Hf O O O O Hf Hf O Hf Hf Hf O O O O Hf O O O O O O O Hf O Hf Hf O O Hf O O O O Hf Hf Hf O Hf O O Ge O O Ge Ge O Ge O O Ge Gd O O O O O Gd O O O O Ge O", "tags": "10011110111001011101001010100101101010011100011111101000111000010011101011221221211222222111112112122221121222212121111222111111212221212121112211111111111111111111111", "positions_angstrom": [[7.7, 3.099, 12.294], [10.06, 7.42, 6.193], [2.42, 7.739, 7.332], [3.612, 8.171, 9.684], [9.646, 9.858, 10.636], [0.883, 3.469, 9.444], [6.171, 5.14, 10.167], [6.4, 3.985, 6.74], [5.971, 0.151, 10.82], [3.609, 2.962, 12.651], [5.534, 0.77, 12.268], [7.18, 6.887, 5.887], [9.618, 8.591, 7.245], [4.117, 1.529, 12.139], [2.889, 2.609, 8.256], [0.604, 9.82, 9.924], [1.404, 2.601, 10.724], [7.559, 4.596, 9.585], [6.654, 5.325, 5.797], [10.487, 2.088, 11.238], [2.307, 5.9, 5.536], [6.117, 7.909, 5.156], [4.83, 5.021, 11.017], [0.992, 3.598, 6.73], [3.906, 4.254, 9.938], [8.722, 7.001, 5.327], [10.228, 6.035, 11.731], [6.251, 1.048, 8.303], [8.091, 9.01, 7.61], [4.721, 4.091, 12.34], [3.432, 8.661, 8.182], [2.21, 3.334, 11.906], [2.744, 9.882, 14.455], [0.709, 1.144, 8.177], [7.905, 3.377, 10.67], [4.889, 4.062, 7.309], [8.977, 6.847, 11.065], [2.571, 5.163, 8.01], [4.986, 8.916, 5.781], [1.962, 7.208, 11.479], [1.652, 0.263, 9.157], [9.293, 8.297, 10.434], [0.806, 8.001, 5.289], [0.138, 6.085, 6.954], [6.625, 2.439, 6.158], [5.413, 10.236, 13.528], [8.55, 0.482, 10.078], [0.278, 7.898, 13.458], [2.238, 1.261, 10.297], [8.52, 5.871, 9.86], [3.462, 7.725, 11.219], [2.778, 10.134, 8.174], [0.946, 6.673, 12.586], [1.266, 2.675, 8.065], [3.678, 4.028, 8.376], [6.469, 0.862, 6.679], [4.454, 6.495, 11.471], [4.056, 9.248, 13.804], [6.62, 1.928, 12.536], [7.447, 4.266, 7.939], [7.717, 10.283, 6.622], [4.834, 8.659, 7.388], [3.55, 8.438, 5.095], [6.982, 0.222, 9.57], [1.484, 5.181, 6.784], [7.299, 7.582, 7.372], [3.31, 2.863, 14.251], [7.307, 9.26, 8.99], [9.73, 10.211, 12.25], [5.354, 0.035, 5.754], [3.778, 8.922, 12.213], [2.321, 7.546, 5.717], [10.623, 8.077, 19.612], [10.706, 0.6, 19.638], [4.128, 4.422, 23.812], [6.573, 7.916, 23.86], [8.282, 0.902, 20.256], [6.893, 6.164, 22.048], [8.01, 0.916, 22.328], [1.126, 7.001, 16.229], [4.172, 6.161, 21.852], [8.425, 2.798, 18.17], [2.931, 7.92, 20.128], [9.427, 9.664, 21.851], [8.01, 4.415, 22.334], [9.381, 7.916, 23.809], [4.127, 0.917, 23.803], [2.761, 7.913, 22.33], [6.568, 0.912, 23.853], [1.805, 0.863, 18.354], [5.38, 0.886, 19.472], [5.699, 2.998, 18.111], [9.351, 9.642, 19.735], [8.065, 7.298, 12.374], [9.374, 0.918, 23.804], [5.771, 5.983, 18.081], [1.583, 7.529, 18.219], [10.675, 6.164, 23.437], [0.716, 5.801, 18.769], [2.761, 4.415, 22.334], [5.426, 9.662, 23.431], [6.892, 2.666, 22.046], [1.647, 9.665, 22.05], [7.068, 4.369, 18.564], [1.656, 1.278, 16.299], [6.572, 4.411, 23.863], [8.955, 6.192, 14.766], [9.42, 2.669, 21.852], [5.424, 6.163, 23.439], [2.758, 0.916, 22.332], [4.171, 2.672, 21.853], [9.626, 6.258, 19.757], [8.013, 7.914, 22.333], [4.436, 2.984, 19.798], [1.642, 6.164, 22.042], [8.211, 9.381, 18.092], [3.485, 6.916, 17.893], [8.19, 7.87, 20.239], [9.548, 2.374, 19.763], [9.379, 4.422, 23.809], [4.174, 9.662, 21.847], [1.641, 2.665, 22.042], [1.158, 9.478, 17.574], [5.758, 4.532, 20.106], [3.176, 4.519, 20.134], [0.464, 2.603, 18.29], [9.74, 2.712, 16.628], [8.306, 6.112, 18.24], [10.674, 9.663, 23.439], [4.331, 6.256, 19.644], [1.323, 7.912, 23.859], [1.317, 0.916, 23.861], [5.423, 2.664, 23.438], [3.377, 2.281, 18.14], [1.322, 4.412, 23.86], [8.548, 4.358, 20.168], [4.13, 7.915, 23.802], [4.242, 9.706, 19.776], [10.672, 2.665, 23.436], [4.832, 6.707, 16.147], [5.713, 0.882, 16.304], [7.032, 7.711, 18.408], [6.897, 9.663, 22.04], [9.42, 6.166, 21.851], [9.024, 7.657, 13.826], [2.829, 0.763, 20.234], [7.392, 4.494, 13.042], [7.673, 4.984, 14.719], [1.732, 5.572, 15.386], [6.2, 5.586, 15.342], [4.87, 1.288, 17.712], [8.912, 2.505, 13.234], [3.389, 5.34, 15.726], [10.087, 1.359, 12.727], [7.459, 10.14, 16.113], [3.655, 10.248, 17.941], [8.878, 9.066, 14.789], [0.843, 1.327, 13.924], [9.406, 0.911, 16.087], [5.5, 8.068, 19.68], [0.774, 9.725, 15.368], [8.297, 3.817, 15.829], [0.914, 3.841, 15.561], [1.595, 5.64, 13.632], [6.237, 8.249, 16.698], [1.843, 2.383, 14.995], [4.46, 7.93, 14.638]]}, "run_times": ["melt and quench of 2 cells with the learned potential PET-MAD, 64 runs (167 atoms): 2,115 to 6,260 s each on 4 vCPUs (AMD EPYC, Intel Xeon).", "r²SCAN relaxation in VASP, 127 runs (167 atoms): 898 to 16,058 s each on 16 vCPUs (AMD EPYC, Intel Xeon).", "HSE06 single point in VASP, 4 runs (167 atoms): 1,691 to 2,529 s each on 16 vCPUs (AMD EPYC).", "r²SCAN relaxation in VASP, with no result as it passed its time limit: 24,004 s on 16 vCPUs (AMD EPYC)."]}